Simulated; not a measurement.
{"formula": "SrAg2Se2", "space_group": "R-3m", "property": "spin–orbit splittings at the band edges", "method": {"name": "r²SCAN with spin–orbit coupling", "program": "dft", "known_error": "In our tests on 11 semiconductors with no atom heavier than tellurium, r²SCAN's split-off energies were typically 5% under the measured ones (in Carrier and Wei, arXiv:cond-mat/0403409), while its gaps are usually too narrow, and its spin splittings have had only one test against measurement (Sakano et al., arXiv:1205.3005)."}, "notes": ["The bands, and so the gap, were made self-consistent with spin–orbit coupling, with no atom moved.", "The crystal has an inversion, which with time reversal keeps every level twofold, so no band's spins are split.", "The remaining notes are on the crystal's structure and ground state.", "r²SCAN puts Cu's and Ag's filled d levels too high, so such a compound's gap is typically 0.6 to 1.1 eV too narrow, and can close."], "caution": "The crystal's structure or ground state is in some doubt; see the notes after the results.", "structure": {"cell": {"a": 4.336, "c": 22.178}, "sites": [["Ag", "6c", 0, 0, 0.2041], ["Sr", "3a", 0, 0, 0], ["Se", "6c", 0, 0, 0.4153]], "relaxed_in": "r²SCAN", "starting_structure": "a calculated one from the Alexandria database"}, "values": {"r²SCAN_gap_without_the_coupling_eV": 0.38, "r²SCAN_gap_with_the_coupling_eV": 0.33, "valence_top_at": "Γ", "conduction_bottom_at": "Γ", "valence_spin_splitting_meV": 0, "valence_spin_splitting_coefficient_α_eV_Å": 0, "conduction_spin_splitting_meV": 0, "conduction_spin_splitting_coefficient_α_eV_Å": 0}, "ground_state": {"method": "r²SCAN", "program": "dft", "energy_above_hull_meV_per_atom": 70, "magnetic_order": "none"}, "notes_on_the_results": {"notes": ["Without the coupling, neither edge is a threefold level that lies clear of the other bands, so no split-off energy is given.", "The remaining notes are on the crystal's structure and ground state.", "Another structure of this formula, one from OQMD in space group P-3m1, lies 69 meV per atom below the crystal."]}, "run_times": {"this_property": ["r²SCAN+SOC single point with band energies (5 atoms, 108 k-points, with a search for the band edges over many further k-points): 8 s on 16 vCPUs (AMD EPYC)."]}}